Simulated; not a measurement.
{"series": "A molecule breaks one of a surface atom's bonds (the etchant: HCl; the proton's relay: none; the surface: α-cristobalite SiO₂(101) with 4.9 single silanols per nm²; the site: 1; the bond: to *O (a back bond); the atom's end groups: F₃; the atom's bonds to the solid: 1; the earlier steps: 2 × HF)", "what_changes": "the reacting element", "about": "These values are gathered from the members' own records, and the series may have further members that aren't given here. A pair of members is compared in the methods that have both. The methods disagree on it if two put it in opposite orders, each by more than any stated margin, and it's otherwise too close to tell if one is within that margin. Signs are counted likewise. A percentage is null where the mean size is within the margin. Agreement between methods doesn't show that they're right.", "quantities": [{"quantity": "the barrier from the lowest earlier minimum on the surface to the saddle, in eV", "methods_and_checks": ["Plane-wave PAW DFT on slabs in VASP 6.6.1, with no zero-point terms. A learned potential proposed the structures, r²SCAN+rVV10 converged them, and any other method is a single point on those. Where 17 saddles from the same search were set against experiments, mostly for small molecules on silicon and metals, r²SCAN+rVV10's energy from the gas was off by 0.38 eV on average (70% of their mean size), and too low in 16. Against seven measured activation energies of eliminations from silanes, halodisilanes and germanes in the gas, r²SCAN+rVV10 with zero-point terms was off by 0.18 eV on average (8%), and missed our mark on the changes between like reactions (0.28 eV off, or about 100% of their mean size). On those molecules ωB97M-V (7%) and CCSD(T) (5%) met our marks. The highest step of one atom's removal didn't predict the measured activation energies of eight whole etches of Si and SiO₂, and missed our mark. Three of those, all by halogens or their atoms, had a stage for which no path to a stable product was found, and the other five were off by 0.8 eV on average (about 80%). These checks, and any counts of repeated searches, are from calculations in our DFT code, another code. The quickest 26 of 28 steps that were searched afresh in both codes had the same sort of outcome, though in one a search found only a part of the path. Their r²SCAN+rVV10 barriers and other energies differed by a mean 0.018 eV (under 2%), and by at most 0.05 eV but for two reaction energies (0.13 and 0.28 eV), whose searches probably found different products. The other 2 weren't compared. RPBE has no dispersion term, so can put a state that dispersion binds, as it does a large adsorbed molecule, far too high. The methods' agreement is therefore also counted without it. A value “on a cluster” is a hybrid's on the slab, corrected to the named method on a cluster that is cut from it, and so isn't independent of that hybrid's."], "members": [{"member": "Ge", "note": "Its own record lists a doubt. Its path starts after some of the surface's atoms have changed their bonds, whose barrier wasn't calculated. It counts from a form of the surface 0.27 eV below the prepared one.", "r²SCAN+rVV10": 1.14, "HSE06-D3(BJ)": 1.29, "rev-vdW-DF2": 1.12, "RPBE": 1.37, "ωB97M-V on a cluster": 1.37}, {"member": "Hf", "note": "Only a part of the step has a saddle. Its path starts after some of the surface's atoms have changed their bonds, whose barrier wasn't calculated."}, {"member": "Sn", "note": "Only a part of the step has a saddle."}, {"member": "Zr", "r²SCAN+rVV10": 0.39, "HSE06-D3(BJ)": 0.55, "rev-vdW-DF2": 0.57, "RPBE": 0.93}], "agreement": {"margin": 0.03, "all methods but RPBE and ωB97M-V on a cluster": {"on_each_member's_sign": {"agree": 2, "disagree": 0}, "on_each_pair's_order": {"agree": 1, "disagree": 0}}, "all methods": {"on_each_member's_sign": {"agree": 2, "disagree": 0}, "on_each_pair's_order": {"agree": 1, "disagree": 0}}, "HSE06-D3(BJ) against r²SCAN+rVV10": {"on_each_member's_sign": {"agree": 2, "disagree": 0}, "on_each_pair's_order": {"agree": 1, "disagree": 0}, "mean_difference": 0.155, "mean_absolute_difference_as_percent_of_the_mean_size": 20.3, "mean_absolute_difference_in_changes_between_members_as_percent_of_their_mean_size": 1.3}, "rev-vdW-DF2 against r²SCAN+rVV10": {"on_each_member's_sign": {"agree": 2, "disagree": 0}, "on_each_pair's_order": {"agree": 1, "disagree": 0}, "mean_difference": 0.08, "mean_absolute_difference_as_percent_of_the_mean_size": 13.1, "mean_absolute_difference_in_changes_between_members_as_percent_of_their_mean_size": 26.7}, "RPBE against r²SCAN+rVV10": {"on_each_member's_sign": {"agree": 2, "disagree": 0}, "on_each_pair's_order": {"agree": 1, "disagree": 0}, "mean_difference": 0.385, "mean_absolute_difference_as_percent_of_the_mean_size": 50.3, "mean_absolute_difference_in_changes_between_members_as_percent_of_their_mean_size": 41.3}}}, {"quantity": "the largest rise on the whole way from the reactants to the products, any desorption included, in eV", "methods_and_checks": ["Plane-wave PAW DFT on slabs in VASP 6.6.1, with no zero-point terms. A learned potential proposed the structures, r²SCAN+rVV10 converged them, and any other method is a single point on those. Where 17 saddles from the same search were set against experiments, mostly for small molecules on silicon and metals, r²SCAN+rVV10's energy from the gas was off by 0.38 eV on average (70% of their mean size), and too low in 16. Against seven measured activation energies of eliminations from silanes, halodisilanes and germanes in the gas, r²SCAN+rVV10 with zero-point terms was off by 0.18 eV on average (8%), and missed our mark on the changes between like reactions (0.28 eV off, or about 100% of their mean size). On those molecules ωB97M-V (7%) and CCSD(T) (5%) met our marks. The highest step of one atom's removal didn't predict the measured activation energies of eight whole etches of Si and SiO₂, and missed our mark. Three of those, all by halogens or their atoms, had a stage for which no path to a stable product was found, and the other five were off by 0.8 eV on average (about 80%). These checks, and any counts of repeated searches, are from calculations in our DFT code, another code. The quickest 26 of 28 steps that were searched afresh in both codes had the same sort of outcome, though in one a search found only a part of the path. Their r²SCAN+rVV10 barriers and other energies differed by a mean 0.018 eV (under 2%), and by at most 0.05 eV but for two reaction energies (0.13 and 0.28 eV), whose searches probably found different products. The other 2 weren't compared. RPBE has no dispersion term, so can put a state that dispersion binds, as it does a large adsorbed molecule, far too high. The methods' agreement is therefore also counted without it. A value “on a cluster” is a hybrid's on the slab, corrected to the named method on a cluster that is cut from it, and so isn't independent of that hybrid's."], "members": [{"member": "Ge", "note": "Its own record lists a doubt. Its path starts after some of the surface's atoms have changed their bonds, whose barrier wasn't calculated. It counts from a form of the surface 0.27 eV below the prepared one.", "r²SCAN+rVV10": 1.14, "HSE06-D3(BJ)": 1.29, "rev-vdW-DF2": 1.12, "RPBE": 1.37, "ωB97M-V on a cluster": 1.37}, {"member": "Hf", "note": "Its own record lists a doubt. Its path starts after some of the surface's atoms have changed their bonds, whose barrier wasn't calculated.", "r²SCAN+rVV10": 1.6, "HSE06-D3(BJ)": 1.51, "rev-vdW-DF2": 1.3, "RPBE": 1.03, "ωB97M-V on a cluster": 1.72}, {"member": "Sn", "r²SCAN+rVV10": 1.24, "HSE06-D3(BJ)": 1.0, "rev-vdW-DF2": 0.95, "RPBE": 1.15, "ωB97M-V on a cluster": 1.16}, {"member": "Zr", "note": "From the lowest adsorbed product found, which lies off the path, the desorption needs 1.72 eV in r²SCAN+rVV10, which is more than any rise on the path.", "r²SCAN+rVV10": 1.54, "HSE06-D3(BJ)": 1.54, "rev-vdW-DF2": 1.32, "RPBE": 0.93}], "agreement": {"margin": 0.03, "all methods but RPBE and ωB97M-V on a cluster": {"on_each_member's_sign": {"agree": 4, "disagree": 0}, "on_each_pair's_order": {"agree": 4, "disagree": 1, "too_close_to_tell": 1}}, "all methods": {"on_each_member's_sign": {"agree": 4, "disagree": 0}, "on_each_pair's_order": {"agree": 0, "disagree": 5, "too_close_to_tell": 1}}, "HSE06-D3(BJ) against r²SCAN+rVV10": {"on_each_member's_sign": {"agree": 4, "disagree": 0}, "on_each_pair's_order": {"agree": 4, "disagree": 1, "too_close_to_tell": 1}, "mean_difference": -0.045, "mean_absolute_difference_as_percent_of_the_mean_size": 8.7, "mean_absolute_difference_in_changes_between_members_as_percent_of_their_mean_size": 75.0}, "rev-vdW-DF2 against r²SCAN+rVV10": {"on_each_member's_sign": {"agree": 4, "disagree": 0}, "on_each_pair's_order": {"agree": 4, "disagree": 1, "too_close_to_tell": 1}, "mean_difference": -0.207, "mean_absolute_difference_as_percent_of_the_mean_size": 15.0, "mean_absolute_difference_in_changes_between_members_as_percent_of_their_mean_size": 54.2}, "RPBE against r²SCAN+rVV10": {"on_each_member's_sign": {"agree": 4, "disagree": 0}, "on_each_pair's_order": {"agree": 1, "disagree": 5}, "mean_difference": -0.26, "mean_absolute_difference_as_percent_of_the_mean_size": 27.2, "mean_absolute_difference_in_changes_between_members_as_percent_of_their_mean_size": 178.6}, "ωB97M-V on a cluster against r²SCAN+rVV10": {"on_each_member's_sign": {"agree": 3, "disagree": 0}, "on_each_pair's_order": {"agree": 2, "disagree": 1}, "mean_difference": 0.09, "mean_absolute_difference_as_percent_of_the_mean_size": 10.8, "mean_absolute_difference_in_changes_between_members_as_percent_of_their_mean_size": 67.4}}}, {"quantity": "the saddle's energy from the gas, in eV", "methods_and_checks": ["Plane-wave PAW DFT on slabs in VASP 6.6.1, with no zero-point terms. A learned potential proposed the structures, r²SCAN+rVV10 converged them, and any other method is a single point on those. Where 17 saddles from the same search were set against experiments, mostly for small molecules on silicon and metals, r²SCAN+rVV10's energy from the gas was off by 0.38 eV on average (70% of their mean size), and too low in 16. Against seven measured activation energies of eliminations from silanes, halodisilanes and germanes in the gas, r²SCAN+rVV10 with zero-point terms was off by 0.18 eV on average (8%), and missed our mark on the changes between like reactions (0.28 eV off, or about 100% of their mean size). On those molecules ωB97M-V (7%) and CCSD(T) (5%) met our marks. The highest step of one atom's removal didn't predict the measured activation energies of eight whole etches of Si and SiO₂, and missed our mark. Three of those, all by halogens or their atoms, had a stage for which no path to a stable product was found, and the other five were off by 0.8 eV on average (about 80%). These checks, and any counts of repeated searches, are from calculations in our DFT code, another code. The quickest 26 of 28 steps that were searched afresh in both codes had the same sort of outcome, though in one a search found only a part of the path. Their r²SCAN+rVV10 barriers and other energies differed by a mean 0.018 eV (under 2%), and by at most 0.05 eV but for two reaction energies (0.13 and 0.28 eV), whose searches probably found different products. The other 2 weren't compared. RPBE has no dispersion term, so can put a state that dispersion binds, as it does a large adsorbed molecule, far too high. The methods' agreement is therefore also counted without it. A value “on a cluster” is a hybrid's on the slab, corrected to the named method on a cluster that is cut from it, and so isn't independent of that hybrid's."], "members": [{"member": "Ge", "note": "Its own record lists a doubt. Its path starts after some of the surface's atoms have changed their bonds, whose barrier wasn't calculated. It counts from a form of the surface 0.27 eV below the prepared one.", "r²SCAN+rVV10": 0.79, "HSE06-D3(BJ)": 0.94, "rev-vdW-DF2": 0.78, "RPBE": 1.4, "ωB97M-V on a cluster": 1.02}, {"member": "Hf", "note": "Only a part of the step has a saddle. Its path starts after some of the surface's atoms have changed their bonds, whose barrier wasn't calculated."}, {"member": "Sn", "note": "Only a part of the step has a saddle."}, {"member": "Zr", "r²SCAN+rVV10": -0.05, "HSE06-D3(BJ)": 0.12, "rev-vdW-DF2": 0.16, "RPBE": 0.85, "ωB97M-V on a cluster": 0.09}], "agreement": {"margin": 0.03, "all methods but RPBE and ωB97M-V on a cluster": {"on_each_member's_sign": {"agree": 1, "disagree": 1}, "on_each_pair's_order": {"agree": 1, "disagree": 0}}, "all methods": {"on_each_member's_sign": {"agree": 1, "disagree": 1}, "on_each_pair's_order": {"agree": 1, "disagree": 0}}, "HSE06-D3(BJ) against r²SCAN+rVV10": {"on_each_member's_sign": {"agree": 1, "disagree": 1}, "on_each_pair's_order": {"agree": 1, "disagree": 0}, "mean_difference": 0.16, "mean_absolute_difference_as_percent_of_the_mean_size": 38.1, "mean_absolute_difference_in_changes_between_members_as_percent_of_their_mean_size": 2.4}, "rev-vdW-DF2 against r²SCAN+rVV10": {"on_each_member's_sign": {"agree": 1, "disagree": 1}, "on_each_pair's_order": {"agree": 1, "disagree": 0}, "mean_difference": 0.1, "mean_absolute_difference_as_percent_of_the_mean_size": 26.2, "mean_absolute_difference_in_changes_between_members_as_percent_of_their_mean_size": 26.2}, "RPBE against r²SCAN+rVV10": {"on_each_member's_sign": {"agree": 1, "disagree": 1}, "on_each_pair's_order": {"agree": 1, "disagree": 0}, "mean_difference": 0.755, "mean_absolute_difference_as_percent_of_the_mean_size": 179.8, "mean_absolute_difference_in_changes_between_members_as_percent_of_their_mean_size": 34.5}, "ωB97M-V on a cluster against r²SCAN+rVV10": {"on_each_member's_sign": {"agree": 1, "disagree": 1}, "on_each_pair's_order": {"agree": 1, "disagree": 0}, "mean_difference": 0.185, "mean_absolute_difference_as_percent_of_the_mean_size": 44.0, "mean_absolute_difference_in_changes_between_members_as_percent_of_their_mean_size": 10.7}}}, {"quantity": "the adsorption energy, in eV", "methods_and_checks": ["Plane-wave PAW DFT on slabs in VASP 6.6.1, with no zero-point terms. A learned potential proposed the structures, r²SCAN+rVV10 converged them, and any other method is a single point on those. Where 17 saddles from the same search were set against experiments, mostly for small molecules on silicon and metals, r²SCAN+rVV10's energy from the gas was off by 0.38 eV on average (70% of their mean size), and too low in 16. Against seven measured activation energies of eliminations from silanes, halodisilanes and germanes in the gas, r²SCAN+rVV10 with zero-point terms was off by 0.18 eV on average (8%), and missed our mark on the changes between like reactions (0.28 eV off, or about 100% of their mean size). On those molecules ωB97M-V (7%) and CCSD(T) (5%) met our marks. The highest step of one atom's removal didn't predict the measured activation energies of eight whole etches of Si and SiO₂, and missed our mark. Three of those, all by halogens or their atoms, had a stage for which no path to a stable product was found, and the other five were off by 0.8 eV on average (about 80%). These checks, and any counts of repeated searches, are from calculations in our DFT code, another code. The quickest 26 of 28 steps that were searched afresh in both codes had the same sort of outcome, though in one a search found only a part of the path. Their r²SCAN+rVV10 barriers and other energies differed by a mean 0.018 eV (under 2%), and by at most 0.05 eV but for two reaction energies (0.13 and 0.28 eV), whose searches probably found different products. The other 2 weren't compared. RPBE has no dispersion term, so can put a state that dispersion binds, as it does a large adsorbed molecule, far too high. The methods' agreement is therefore also counted without it. A value “on a cluster” is a hybrid's on the slab, corrected to the named method on a cluster that is cut from it, and so isn't independent of that hybrid's."], "members": [{"member": "Ge", "note": "Its own record lists a doubt. Its path starts after some of the surface's atoms have changed their bonds, whose barrier wasn't calculated. It counts from a form of the surface 0.27 eV below the prepared one.", "r²SCAN+rVV10": -0.36, "HSE06-D3(BJ)": -0.35, "rev-vdW-DF2": -0.33, "RPBE": 0.03, "ωB97M-V on a cluster": -0.34}, {"member": "Hf", "note": "Its own record lists a doubt. Its path starts after some of the surface's atoms have changed their bonds, whose barrier wasn't calculated.", "r²SCAN+rVV10": -0.44, "HSE06-D3(BJ)": -0.42, "rev-vdW-DF2": -0.42, "RPBE": -0.04, "ωB97M-V on a cluster": -0.4}, {"member": "Sn", "r²SCAN+rVV10": -0.46, "HSE06-D3(BJ)": -0.43, "rev-vdW-DF2": -0.41, "RPBE": -0.12, "ωB97M-V on a cluster": -0.37}, {"member": "Zr", "r²SCAN+rVV10": -0.44, "HSE06-D3(BJ)": -0.43, "rev-vdW-DF2": -0.41, "RPBE": -0.07}], "agreement": {"margin": 0.03, "all methods but RPBE and ωB97M-V on a cluster": {"on_each_member's_sign": {"agree": 4, "disagree": 0}, "on_each_pair's_order": {"agree": 3, "disagree": 0, "too_close_to_tell": 3}}, "all methods": {"on_each_member's_sign": {"agree": 3, "disagree": 0, "too_close_to_tell": 1}, "on_each_pair's_order": {"agree": 2, "disagree": 0, "too_close_to_tell": 4}}, "HSE06-D3(BJ) against r²SCAN+rVV10": {"on_each_member's_sign": {"agree": 4, "disagree": 0}, "on_each_pair's_order": {"agree": 3, "disagree": 0, "too_close_to_tell": 3}, "mean_difference": 0.0175, "mean_absolute_difference_as_percent_of_the_mean_size": 4.1, "mean_absolute_difference_in_changes_between_members_as_percent_of_their_mean_size": 23.3}, "rev-vdW-DF2 against r²SCAN+rVV10": {"on_each_member's_sign": {"agree": 4, "disagree": 0}, "on_each_pair's_order": {"agree": 3, "disagree": 0, "too_close_to_tell": 3}, "mean_difference": 0.0325, "mean_absolute_difference_as_percent_of_the_mean_size": 7.6, "mean_absolute_difference_in_changes_between_members_as_percent_of_their_mean_size": 30.0}, "RPBE against r²SCAN+rVV10": {"on_each_member's_sign": {"agree": 3, "disagree": 0, "too_close_to_tell": 1}, "on_each_pair's_order": {"agree": 3, "disagree": 0, "too_close_to_tell": 3}, "mean_difference": 0.375, "mean_absolute_difference_as_percent_of_the_mean_size": 88.2, "mean_absolute_difference_in_changes_between_members_as_percent_of_their_mean_size": 66.7}, "ωB97M-V on a cluster against r²SCAN+rVV10": {"on_each_member's_sign": {"agree": 3, "disagree": 0}, "on_each_pair's_order": {"agree": 1, "disagree": 0, "too_close_to_tell": 2}, "mean_difference": 0.05, "mean_absolute_difference_as_percent_of_the_mean_size": 11.9, "mean_absolute_difference_in_changes_between_members_as_percent_of_their_mean_size": 70.0}}}, {"quantity": "the reaction energy, in eV", "methods_and_checks": ["Plane-wave PAW DFT on slabs in VASP 6.6.1, with no zero-point terms. A learned potential proposed the structures, r²SCAN+rVV10 converged them, and any other method is a single point on those. Where 17 saddles from the same search were set against experiments, mostly for small molecules on silicon and metals, r²SCAN+rVV10's energy from the gas was off by 0.38 eV on average (70% of their mean size), and too low in 16. Against seven measured activation energies of eliminations from silanes, halodisilanes and germanes in the gas, r²SCAN+rVV10 with zero-point terms was off by 0.18 eV on average (8%), and missed our mark on the changes between like reactions (0.28 eV off, or about 100% of their mean size). On those molecules ωB97M-V (7%) and CCSD(T) (5%) met our marks. The highest step of one atom's removal didn't predict the measured activation energies of eight whole etches of Si and SiO₂, and missed our mark. Three of those, all by halogens or their atoms, had a stage for which no path to a stable product was found, and the other five were off by 0.8 eV on average (about 80%). These checks, and any counts of repeated searches, are from calculations in our DFT code, another code. The quickest 26 of 28 steps that were searched afresh in both codes had the same sort of outcome, though in one a search found only a part of the path. Their r²SCAN+rVV10 barriers and other energies differed by a mean 0.018 eV (under 2%), and by at most 0.05 eV but for two reaction energies (0.13 and 0.28 eV), whose searches probably found different products. The other 2 weren't compared. RPBE has no dispersion term, so can put a state that dispersion binds, as it does a large adsorbed molecule, far too high. The methods' agreement is therefore also counted without it. A value “on a cluster” is a hybrid's on the slab, corrected to the named method on a cluster that is cut from it, and so isn't independent of that hybrid's."], "members": [{"member": "Ge", "note": "Its own record lists a doubt. Its path starts after some of the surface's atoms have changed their bonds, whose barrier wasn't calculated. It counts from a form of the surface 0.27 eV below the prepared one. It's to the lowest product found. The path's own is +0.29 eV in r²SCAN+rVV10.", "r²SCAN+rVV10": 0.13, "HSE06-D3(BJ)": 0.03, "rev-vdW-DF2": -0.07, "RPBE": -0.67}, {"member": "Hf", "note": "Its own record lists a doubt. Its path starts after some of the surface's atoms have changed their bonds, whose barrier wasn't calculated. It's to the lowest product found. The path's own is +1.14 eV in r²SCAN+rVV10.", "r²SCAN+rVV10": 1.04, "HSE06-D3(BJ)": 1.0, "rev-vdW-DF2": 0.79, "RPBE": -0.01}, {"member": "Sn", "note": "It's to the lowest product found. The path's own is +0.71 eV in r²SCAN+rVV10.", "r²SCAN+rVV10": 0.61, "HSE06-D3(BJ)": 0.47, "rev-vdW-DF2": 0.29, "RPBE": -0.58}, {"member": "Zr", "note": "It's to the lowest product found. The path's own is +1.10 eV in r²SCAN+rVV10.", "r²SCAN+rVV10": 1.0, "HSE06-D3(BJ)": 1.01, "rev-vdW-DF2": 0.82, "RPBE": 0.03}], "agreement": {"margin": 0.03, "all methods but RPBE": {"on_each_member's_sign": {"agree": 3, "disagree": 1}, "on_each_pair's_order": {"agree": 5, "disagree": 0, "too_close_to_tell": 1}}, "all methods": {"on_each_member's_sign": {"agree": 0, "disagree": 2, "too_close_to_tell": 2}, "on_each_pair's_order": {"agree": 5, "disagree": 1}}, "HSE06-D3(BJ) against r²SCAN+rVV10": {"on_each_member's_sign": {"agree": 3, "disagree": 0, "too_close_to_tell": 1}, "on_each_pair's_order": {"agree": 5, "disagree": 0, "too_close_to_tell": 1}, "mean_difference": -0.0675, "mean_absolute_difference_as_percent_of_the_mean_size": 10.4, "mean_absolute_difference_in_changes_between_members_as_percent_of_their_mean_size": 16.3}, "rev-vdW-DF2 against r²SCAN+rVV10": {"on_each_member's_sign": {"agree": 3, "disagree": 1}, "on_each_pair's_order": {"agree": 5, "disagree": 0, "too_close_to_tell": 1}, "mean_difference": -0.238, "mean_absolute_difference_as_percent_of_the_mean_size": 34.2, "mean_absolute_difference_in_changes_between_members_as_percent_of_their_mean_size": 15.1}, "RPBE against r²SCAN+rVV10": {"on_each_member's_sign": {"agree": 0, "disagree": 2, "too_close_to_tell": 2}, "on_each_pair's_order": {"agree": 5, "disagree": 1}, "mean_difference": -1.0, "mean_absolute_difference_as_percent_of_the_mean_size": 144.2, "mean_absolute_difference_in_changes_between_members_as_percent_of_their_mean_size": 40.1}}}]}